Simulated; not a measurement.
{"formula": "GdCuO3", "space_group": "Pnma", "property": "magnetic ground state among collinear orders", "method": {"name": "r²SCAN", "program": "dft", "known_error": "On compounds whose moments are Gd's in our tests, it told rightly whether a magnet has a net moment or is an antiferromagnet in 74 of 88, and gave a net moment to 14 of the 68 antiferromagnets. Its competing phases and elements may have used one too. Put on one zero, their energies agreed within 0.13 meV per atom in nine of ten, but about one magnetic run in fifty ended in another state."}, "notes": ["The moments are spins alone, and a site's is that within a sphere whose radius is about 0.4 of its atom's shortest bond."], "caution": "Some of these results are doubtful; see the notes after them.", "structure": {"cell": {"a": 6.292, "b": 7.027, "c": 5.253}, "sites": [["Gd", "4c", 0.1034, 0.25, 0.4747], ["Cu", "4a", 0, 0, 0], ["O", "4c", 0.4608, 0.25, 0.6132], ["O", "8d", 0.1554, 0.5476, 0.7113]], "relaxed_in": "r²SCAN", "starting_structure": "a calculated one from the Open Quantum Materials Database"}, "values": {"magnetic_order": "antiferromagnetic", "kind_of_order_is_decided_in_this_method": false, "net_moment_μB_per_formula_unit": 0.0, "site_moments_μB": {"Gd": [6.88, -6.88]}, "list_of_orders": [{"order": "the ground state's order (spins opposed in all of the Gd–Gd pairs at 3.76 Å, all at 3.93 Å, all at 4.27 Å and none at 4.76 Å)", "energy_meV_per_magnetic_atom": -1.2}, {"order": "spins opposed in all of the Gd–Gd pairs at 3.76 Å, none at 3.93 Å, none at 4.27 Å and all at 4.76 Å", "energy_meV_per_magnetic_atom": -1.1}, {"order": "spins opposed in all of the Gd–Gd pairs at 3.76 Å, half at 3.93 Å, half at 4.27 Å and half at 4.76 Å", "energy_meV_per_magnetic_atom": -1.1}, {"order": "spins opposed in half of the Gd–Gd pairs at 3.76 Å, all at 3.93 Å, none at 4.27 Å and half at 4.76 Å", "energy_meV_per_magnetic_atom": -0.8}, {"order": "parallel spins", "energy_meV_per_magnetic_atom": 0}]}, "ground_state": {"method": "r²SCAN", "program": "dft", "energy_above_hull_meV_per_atom": 28}, "notes_on_the_results": {"notes": ["By their coarse meshes of k-points, the list's energies can be several meV off.", "Learned potentials relaxed some other structures of this formula and put them higher, and DFT didn't calculate them, so one may still be lower.", "The magnetic order is undecided, since the lowest states are too close to rank with confidence. One of them has a net moment of 3.5 μB per formula unit, and the values are for another. Spins are opposed in all of the Gd–Gd pairs at 3.76 Å and in all at 3.93 Å. The spins form alternating (011) layers, 1.9 to 2.3 Å apart. The pairs that O bridges at over 140° are Gd–O–Gd at 4.76 Å (148°), all parallel.", "This is the lowest state found from 18 collinear starts. The list's distances and energies, per Gd, are from rougher runs with fewer k-points, on the structure relaxed from parallel spins. With the full k-points, and relaxed only where that promised a gain, this state lies 1.2 meV per Gd below parallel spins. Relaxing this order promised next to no gain, so its structure is the one to which the parallel start relaxed. In the rougher runs, an opposed order at −0.6 meV per Gd has a gap in r²SCAN that is 0.06 eV wider than parallel spins'. The list leaves out further states, from −0.8 up.", "In r²SCAN, a gap as narrow as this crystal's is often half the real one, or less."]}}